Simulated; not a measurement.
{"formula": "Cs3FeS3", "space_group": "Cmce", "property": "effective masses", "method": {"name": "r²SCAN+rVV10 without spin–orbit coupling or phonons, as the bare bands' conductivity masses, averaged over each edge's carriers at 300 K", "program": "The DFT code and BoltzTraP2 26.3.1", "known_error": "We have no test on magnets or on bands as narrow as its electrons' and holes', whose masses depend strongly on the functional, and whose real carriers often hop as small polarons."}, "notes": ["A carrier's mass is the harmonic mean over directions.", "The distance to the next band is the least at one k-point, among the states within 0.1 eV of the edge.", "Spin–orbit coupling splits a degenerate valence top, and can make the holes' density-of-states mass lighter.", "The moments are held in their order, which a real crystal may have lost at 300 K. Another order, even of nearly the same energy, can halve or double a heavy mass.", "Values are capped at 50 mₑ. A heavier mass is only rough, and the interpolation's noise can make it far too light.", "The remaining notes are on the crystal's structure and ground state.", "Without a U, the gap in r²SCAN+rVV10 of a compound with moments on an open d shell can be several times too narrow.", "r²SCAN+rVV10 can choose the wrong magnetic order, or give one to a crystal that really has none."], "caution": "Some of these results are doubtful; see the notes after them.", "structure": {"cell": {"a": 19.239, "b": 7.23, "c": 13.375}, "sites": [["Cs", "8f", 0, 0.1191, 0.1907], ["Cs", "16g", 0.1775, 0.1429, 0.8756], ["Fe", "8d", 0.4239, 0, 0], ["S", "8f", 0, 0.2177, 0.4422], ["S", "16g", 0.1422, 0.1249, 0.6216]], "relaxed_in": "r²SCAN+rVV10", "starting_structure": "a calculated one from the Materials Project"}, "values": {"electron_mass_mₑ": 37, "electron_masses_by_direction_mₑ": {"along b": 22, "along a": 42, "along c": "over 50"}, "electron_density_of_states_mass_mₑ": 12, "effective_density_of_conduction_states_at_300_K_per_cm3": 1.1e+21, "distance_to_the_next_conduction_band_of_its_spin_eV": 0.0, "hole_mass_mₑ": 12, "hole_masses_by_direction_mₑ": {"along b": 7.1, "along c": 11, "along a": 35}, "hole_density_of_states_mass_mₑ": 8.1, "effective_density_of_valence_states_at_300_K_per_cm3": 5.8e+20, "distance_to_the_next_valence_band_of_its_spin_eV": 0.0}, "ground_state": {"method": "r²SCAN+rVV10", "program": "dft", "energy_above_hull_meV_per_atom": 0, "magnetic_order": "antiferromagnetic"}, "notes_on_the_results": {"notes": ["Electrons: 21.9 mₑ along b, 42.3 along a and 83 along c, with a harmonic mean of 36.9. Their density-of-states mass, with all bands and valleys, is 12.3 mₑ. At the edge's own wavevector, the next band of its spin lies 0.02 eV higher. Among the states within 0.1 eV of the edge, that vertical distance falls to zero.", "Two bands of one spin meet at the valence top.", "The gap of these bands, 1.64 eV, is well under HSE06's, 2.82, but HSE06 can overstate the gaps of such compounds, so either may be the nearer.", "The magnetic cell is twice as large as the crystal's primitive cell. That folds the bands, so the next band can be the same one, brought from another wavevector.", "A check of the slopes at some points suggests that the interpolation makes the electrons about 8% too heavy."]}, "run_times": {"this_property": ["r²SCAN+rVV10 single point with band energies, 8 runs (56 atoms, 30 k-points, spin-polarised): from 49 s (bands at 2 k-points) to 11 min (bands at 160 k-points) on 16 vCPUs (AMD EPYC), summing to 44 min.", "BoltzTraP2, band interpolation and Boltzmann transport (56 atoms, 68 bands, 52 irreducible k-points): 7 s on 4 vCPUs (Intel Xeon).", "Together these used 12 vCPU-hours."]}}